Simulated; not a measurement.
{"formula": "Nd4GaSbS9", "space_group": "Aea2", "property": "relaxed structure and formation energy", "method": {"name": "r²SCAN", "program": "our DFT code", "known_error": "On compounds of trivalent lanthanides with 4f in the core in our tests, it missed measured volumes by 1.5% and five formation enthalpies by 0.1 eV per atom on average. Its competing phases and elements may have used any of our builds. Put on one zero, their energies agreed within 0.13 meV per atom in nine of ten, but about one magnetic run in fifty ended in another state."}, "notes": ["A learned potential took the relaxation's first steps, and DFT finished it. No distortion of lower symmetry was looked for, except any that an order of spins or orbitals brings, so the crystal may be unstable against one.", "The values with spin–orbit coupling rest on a further run, with no atom moved. All the others leave it out.", "The hull is built from a list of measured and predicted phases of these elements, in the same method. Most of those were relaxed by a learned potential and then loosely by DFT, which in a few left the potential's cell as it was.", "A label such as Nd1 counts that element's sites, in the structure's order.", "Our list of phases has no other structure of this formula, so none was compared.", "Nd is calculated as trivalent, with its 4f electrons held in the core, so their moment and levels are left out. Its PAW file is pslibrary's, regenerated with an added f projector that was set by agreement with VASP.", "Holding 4f in the core leaves false steps in formation energy from one lanthanide to the next. The energy above the hull mostly cancels these steps. A frozen 4f shell overstates the lanthanides' contraction. In our r²SCAN tests against measured cells, insulators' volumes were typically 2% too large with Pr or Nd and 1 to 2% too small with Dy to Tm, against 0.5% too large with Y, La or Lu.", "The gap in r²SCAN is usually too narrow, but the 4f levels that are left out, above all Pr's and Tb's, can really lie inside a wide gap, and make the real one narrower still.", "Its values with spin–orbit coupling are our DFT code's without it, plus the changes that VASP finds in r²SCAN, since our DFT code can't add it with our PAW files that hold 4f electrons in the core."], "structure": {"cell": {"a": 13.83, "b": 14.256, "c": 14.488}, "sites": [["Nd", "8b", 0.1001, 0.173, 0], ["Nd", "8b", 0.1043, 0.1111, 0.4479], ["Nd", "8b", 0.1822, 0.1663, 0.7171], ["Nd", "8b", 0.1857, 0.3914, 0.4892], ["Ga", "8b", 0.0924, 0.3961, 0.2268], ["Sb", "8b", 0.1138, 0.4232, 0.763], ["S", "4a", 0, 0, 0.0058], ["S", "4a", 0, 0, 0.6395], ["S", "8b", 0.0049, 0.1914, 0.8204], ["S", "8b", 0.0693, 0.2529, 0.5749], ["S", "8b", 0.0798, 0.0917, 0.251], ["S", "8b", 0.1004, 0.4097, 0.932], ["S", "8b", 0.1878, 0.3045, 0.1329], ["S", "8b", 0.1998, 0.4857, 0.3113], ["S", "8b", 0.2463, 0.2336, 0.3842], ["S", "8b", 0.2521, 0.0582, 0.5693]], "relaxed_in": "r²SCAN", "before_relaxation": {"source": "a measured one from the Crystallography Open Database", "space_group": "Aea2", "cell": {"a": 13.759, "b": 14.113, "c": 14.3}, "sites": [["Nd", "8b", 0.101, 0.1722, 0], ["Nd", "8b", 0.1039, 0.1125, 0.4421], ["Nd", "8b", 0.18, 0.1657, 0.7149], ["Nd", "8b", 0.1849, 0.3911, 0.487], ["Ga", "8b", 0.0931, 0.3954, 0.2257], ["Sb", "8b", 0.1132, 0.4224, 0.7579], ["S", "4a", 0, 0, 0.0051], ["S", "4a", 0, 0, 0.6378], ["S", "8b", 0.0025, 0.194, 0.8217], ["S", "8b", 0.0682, 0.2519, 0.5733], ["S", "8b", 0.0806, 0.0922, 0.2437], ["S", "8b", 0.0998, 0.4102, 0.9285], ["S", "8b", 0.1896, 0.3041, 0.131], ["S", "8b", 0.1991, 0.4879, 0.3111], ["S", "8b", 0.2475, 0.2348, 0.3812], ["S", "8b", 0.2498, 0.0575, 0.5665]]}}, "values": {"formation_energy_eV_per_atom": -1.802, "energy_above_hull_meV_per_atom": 0, "band_gap_eV": 2.54, "gap_is_direct": false, "least_direct_gap_eV": 2.58, "density_g_per_cm3": 4.92, "volume_Å3_per_atom": 23.8, "magnetic_order_without_4f_moments": "none", "formation_energy_with_spin_orbit_eV_per_atom": -1.796, "band_gap_with_spin_orbit_eV": 2.51, "least_direct_gap_with_spin_orbit_eV": 2.53, "dimensions_of_bonding": 3, "is_polar": true, "nearest_neighbours_Å": {"Ga–S": 2.28, "Sb–S": 2.45, "Nd–S": 2.78}, "neighbours": {"Nd1": "7 S (6 at 2.79 to 2.95 and 1 at 3.51 Å) [1 more S at 3.83 Å]", "Nd2": "9 S (6 at 2.78 to 2.88 and 3 at 3.51 to 3.80 Å)", "Nd3": "8 S (6 at 2.78 to 2.93 and 2 at 3.49 to 3.64 Å)", "Nd4": "8 S (7 at 2.78 to 3.08 and 1 at 3.79 Å)", "Ga": "4 S at 2.28 to 2.33 Å [GaS₄ tetrahedron, angles 105 to 112°]", "Sb": "4 S at 2.45 to 2.82 Å [SbS₄, all to one side, with angles of 81 to 162°]", "S1": "4 Nd (2 at 2.83 and 2 at 3.01 Å)", "S2": "2 Ga at 2.33 Å (114° apart) and 4 Nd (2 at 3.51 and 2 at 3.64 Å)", "S3": "1 Ga at 2.28 Å and 4 Nd (2 at 2.89 to 2.93 and 2 at 3.69 to 3.79 Å)", "S4, S9 and S10": "4 Nd at 2.78 to 2.86 Å", "S5": "2 Sb at 2.45 and 2.69 Å and 2 Nd at 2.88 and 3.49 Å", "S6": "1 Sb at 2.46 Å and 4 Nd (3 at 2.86 to 3.08 and 1 at 3.51 Å)", "S7": "1 Ga at 2.30 Å and 3 Nd (1 at 2.93, 1 at 2.95 and 1 at 2.99 Å)", "S8": "1 Ga at 2.31 Å, 1 Sb at 2.82 Å and 2 Nd at 2.91 and 2.92 Å"}, "shortest_distances_of_other_pairs_Å": {"Nd–Sb": 3.79, "Sb–Sb": 3.83, "Nd–Ga": 3.9, "Ga–Ga": 3.91}, "lowest_mixture_of_other_formulas": [{"formula": "Nd3GaS6", "space_group": "Cmc2_1", "share_of_atoms": 0.667, "formation_energy_eV_per_atom": -2.013, "structure_is_by_analogy": true}, {"formula": "NdSb3S6", "space_group": "P2_1/m", "share_of_atoms": 0.222, "formation_energy_eV_per_atom": -0.831, "structure_is_from": "OQMD"}, {"formula": "Nd2S3", "space_group": "Pnma", "share_of_atoms": 0.111, "formation_energy_eV_per_atom": -2.39, "structure_is_from": "the Materials Project"}], "energy_above_that_mixture_meV_per_atom": -10}, "measured": ["Measured at an unlisted temperature: a = 13.759 Å, b = 14.113 Å and c = 14.300 Å (Chen et al., Journal of the American Chemical Society, 2011; COD 4105839). The relaxed volume is 2.9% larger. In the measured cell, the relaxed fractional coordinates put every atom within 0.08 Å of its measured place.", "Measured: density 5.057 g/cm³ (orthorhombic, X-ray density).", "Measured: volume 23.14 Å³/atom (293 K, diffraction)."], "notes_on_the_results": {"notes": ["Through its 7 to 9 S, each Nd shares faces with 2 to 6 Nd and 0 to 1 Sb, edges with 1 to 4 Nd, 0 to 2 Ga and 0 to 1 Sb, and corners with 3 to 8 Nd, 1 to 4 Ga and 0 to 1 Sb. Through its 4 S, Ga shares edges with 3 Nd, and corners with 8 Nd, 1 Ga (Ga–S–Ga 114°) and 1 Sb. Through its 4 S, Sb shares a face with 1 Nd, edges with 3 Nd and 1 Sb, and corners with 2 Nd and 1 Ga.", "The formation energy is relative to double hcp Nd, α-Ga, rhombohedral Sb and orthorhombic S₈.", "The relaxed crystal is itself among the listed phases, one from the Materials Project, and the Materials Project or the COD lists a sample in its space group.", "No moments survive from a start with parallel spins.", "The band gap is indirect, from a point near k = (0.33, 0, 0) to Γ. At their nearest, the two edges' k-points lie 0.15 Å⁻¹ apart. The least direct gap lies at the zone-boundary point k = (0, 0, 1). Here k is in the reciprocal axes of the conventional cell.", "In VASP's r²SCAN, the gap with spin–orbit coupling is 2.51 eV, against 2.54 eV without it."]}, "run_times": {"relaxation_and_ground_state": ["The learned potential PET-OMat, first guess at the structure, which DFT may not use (60 atoms): 9 s on 4 vCPUs (AMD EPYC).", "Our DFT code, r²SCAN single point, 2 runs (60 atoms): 31 s (8 k-points, spin-polarised) and 35 s (32 k-points) on 16 vCPUs (AMD EPYC).", "Our DFT code, r²SCAN relaxation (60 atoms, 8 k-points, 6 steps): 32 s on 16 vCPUs (Intel Xeon).", "Our DFT code, r²SCAN single point with band energies, 3 runs (60 atoms, 8 k-points): from 28 s (bands at 8 k-points) to 2.4 min (bands at 22 k-points) on 16 vCPUs, summing to 3.8 min."]}}